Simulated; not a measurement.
{"formula": "TlS", "space_group": "I4/mcm", "property": "Seebeck coefficient against doping and temperature", "of": {"carriers": "electrons"}, "method": {"name": "Boltzmann equation at a constant relaxation time, on HSE06's bands with spin–orbit coupling, as our own script fitted them to its levels and r²SCAN's", "program": "The DFT code and BoltzTraP2 26.3.1", "known_error": "In our tests on 16 doped crystals with gaps under 1 eV in r²SCAN, it missed 66 measured coefficients by 20 μV/K in the median, and nine in ten by under 70."}, "notes": ["BoltzTraP2 interpolated the bands from 212 k-points that symmetry leaves distinct, and misses further points near the edges by about 2 meV.", "Each mass is that of one parabolic band with as many electrons and the same conductivity or Seebeck coefficient. Those are of the electrons alone, and count the undoped crystal's own among them.", "The values without an axis are for grains of all orientations side by side.", "While one sign of carrier conducts, the coefficient depends on how the relaxation time changes with energy, and not on its length. The second set of values has scattering in proportion to the density of states, which in doped crystals missed measurements by more, nearly always falling short, and sometimes had the wrong sign.", "Doping only moves the Fermi level in the static crystal's bands, which is crude at 10²¹ per cm³. Phonon drag and polarons are left out, and whether the crystal can be so doped or so heated isn't calculated.", "The remaining notes are on the crystal's structure and ground state.", "Without spin–orbit coupling, a narrow gap in r²SCAN+rVV10 of a compound of Sb, Te, Hg or Tl can be too wide as well as too narrow."], "caution": "Some of these results are doubtful; see the notes after them.", "values": {"net_doping_per_cm3": [1e+18, 1e+19, 1e+20, 1e+21], "seebeck_coefficient_microvolt_per_K": {"300 K": [-466, -272, -107, -47], "600 K": [-569, -372, -191, -84], "900 K": [-627, -442, -254, -110]}, "seebeck_coefficient_with_scattering_by_density_of_states_microvolt_per_K": {"300 K": [-410, -219, -65, -5], "600 K": [-500, -303, -121, -12], "900 K": [-528, -357, -168, -29]}, "seebeck_coefficient_by_axis_microvolt_per_K": {"a": {"300 K": [-466, -272, -107, -44], "600 K": [-568, -371, -189, -80], "900 K": [-619, -440, -251, -107]}, "c": {"300 K": [-467, -273, -108, -50], "600 K": [-571, -374, -193, -89], "900 K": [-637, -446, -258, -114]}}, "conductivity_over_relaxation_time_1e18_per_ohm_m_s": {"300 K": [0.088, 0.88, 8.2, 60], "600 K": [0.08, 0.79, 7.6, 58], "900 K": [0.072, 0.7, 6.7, 53]}, "conductivity_over_relaxation_time_by_axis_1e18_per_ohm_m_s": {"a": {"300 K": [0.075, 0.75, 7.0, 50], "600 K": [0.068, 0.67, 6.4, 47], "900 K": [0.06, 0.59, 5.6, 43]}, "c": {"300 K": [0.11, 1.1, 11, 80], "600 K": [0.1, 1.0, 9.9, 78], "900 K": [0.094, 0.92, 8.9, 72]}}, "undoped_seebeck_coefficient_microvolt_per_K": {"600 K": -235, "900 K": -168}, "undoped_seebeck_coefficient_with_scattering_by_density_of_states_microvolt_per_K": {"600 K": 150, "900 K": 160}, "undoped_seebeck_coefficient_by_axis_microvolt_per_K": {"a": {"600 K": -29, "900 K": -18}, "c": {"600 K": -664, "900 K": -475}}, "undoped_conductivity_over_relaxation_time_1e18_per_ohm_m_s": {"600 K": 0.00024, "900 K": 0.013}, "undoped_conductivity_over_relaxation_time_by_axis_1e18_per_ohm_m_s": {"a": {"600 K": 0.00025, "900 K": 0.013}, "c": {"600 K": 0.00024, "900 K": 0.012}}, "undoped_carriers_of_each_sign_per_cm3": {"600 K": 1800000000000000.0, "900 K": 1e+17}, "fermi_level_above_the_conduction_band_bottom_eV": {"300 K": [-0.07, -0.01, 0.09, 0.32], "600 K": [-0.21, -0.09, 0.05, 0.3], "900 K": [-0.37, -0.19, 0.0, 0.27]}, "conductivity_mass_in_electron_masses": {"300 K": [0.32, 0.32, 0.34, 0.47], "600 K": [0.35, 0.35, 0.37, 0.49], "900 K": [0.4, 0.4, 0.42, 0.53]}, "seebeck_mass_in_electron_masses": {"300 K": [0.81, 0.81, 0.84, 1.6], "600 K": [0.9, 0.9, 0.96, 1.5], "900 K": [1.0, 1.0, 1.1, 1.3]}, "highest_power_factor_over_relaxation_time_1e10_W_per_m_K2_s": {"300 K": 13, "600 K": 41, "900 K": 66}, "doping_at_that_power_factor_per_cm3": {"300 K": 1e+21, "600 K": 1e+21, "900 K": 7e+20}, "seebeck_coefficient_at_that_power_factor_microvolt_per_K": {"300 K": -47, "600 K": -84, "900 K": -129}, "with_a_coefficient_of_at_least_100_microvolt_per_K": {"highest_power_factor_over_relaxation_time_1e10_W_per_m_K2_s": {"300 K": 9.7, "600 K": 39}, "doping_at_that_power_factor_per_cm3": {"300 K": 7e+19, "600 K": 6e+20}, "seebeck_coefficient_at_that_power_factor_microvolt_per_K": {"300 K": -132, "600 K": -101}}, "gap_of_these_bands_eV": 1.04}, "structure": {"cell": {"a": 7.761, "c": 6.855}, "sites": [["Tl", "4a", 0, 0, 0.25], ["Tl", "4b", 0, 0.5, 0.25], ["S", "8h", 0.1745, 0.6745, 0]], "relaxed_in": "r²SCAN+rVV10", "starting_structure": "a measured one from the Crystallography Open Database"}, "ground_state": {"method": "r²SCAN+rVV10", "program": "dft", "energy_above_hull_meV_per_atom": 0, "magnetic_order": "none"}, "notes_on_the_results": {"notes": ["The bands are r²SCAN's, corrected by a fit to HSE06's own levels at 45 k-points. Near the edges the fit misses a point that is left out of it by about 3 meV, on average.", "The bands have a gap of 1.04 eV, against a gap of 0.60 eV in r²SCAN with spin–orbit coupling.", "Within 0.3 eV of their bottom, the conduction bands have minima at a point near k = (0.5, 0.5, 0.25) (4 valleys) and at the zone-boundary point k = (1, 0, 0) (one valley, 0.21 eV higher). Here k is in the reciprocal axes of the conventional cell. Valleys with a barrier of under 15 meV between them count as one.", "The undoped crystal's own electrons and holes change the coefficient by 10 μV/K or more up to 10¹⁸ per cm³ at 900 K, and the second set's often at heavier doping and lower temperature too. Those values hang on the gap, and on giving electrons and holes the same relaxation time.", "The undoped values hang on the gap, and the coefficient above all on the assumption that electrons and holes have the same relaxation time. At 600 and 900 K the two sets disagree even in its sign, so the bands alone don't settle it. At 600 K they hold only for a perfect crystal, since a real one's defects can outnumber so few carriers. At 300 K the gap is too wide for the sums to give them.", "The highest power factor is sought among the dopings of 10¹⁷ to 10²¹ per cm³ that give the coefficient the carriers' own sign, and leave the Fermi level within 0.5 eV of the gap. At 300 and 600 K it is still rising at one of those limits. At 300 and 600 K its coefficient is under 100 μV/K in size, so the carriers' own conduction of heat would leave a poor thermoelectric."]}, "run_times": {"this_property": ["r²SCAN single point, 2 runs (8 atoms): 4 s (45 k-points) and 7 s (192 k-points) on 4 vCPUs (AMD EPYC).", "r²SCAN single point with band energies, 4 runs (8 atoms, 5×5×5 k-mesh): from 4 s (bands at 12 k-points) to 8 s (bands at 67 k-points) on 4 vCPUs (AMD EPYC), summing to 24 s.", "r²SCAN+SOC single point with band energies, 4 runs (8 atoms, 5×5×5 k-mesh): from 7 s (bands at 6 k-points) to 17 s (bands at 116 k-points) on 16 vCPUs (AMD EPYC), summing to 48 s.", "Gaussian-process model of a hybrid's correction to the bands, 3 runs: 2 s each on 4 vCPUs (AMD EPYC), summing to 6 s.", "HSE06+SOC single point with band energies, 2 runs (8 atoms, 3×3×3 k-mesh, light settings): 53 s (bands at 17 k-points) and 67 s (bands at 22 k-points) on 16 vCPUs (AMD EPYC).", "BoltzTraP2, band interpolation and Boltzmann transport (8 atoms, 3 bands, 212 irreducible k-points): 4 s on 4 vCPUs (AMD EPYC).", "BoltzTraP2, band interpolation and search for valleys (8 atoms, 3 bands, 212 irreducible k-points): 2 s on 4 vCPUs (AMD EPYC).", "Together these used 48 vCPU-minutes."]}}